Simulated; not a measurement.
{"formula": "Zn3P2S8", "space_group": "P-4n2", "property": "point defect", "of": {"defect": "Zn vacancy", "site": ["Zn", "2a", 0, 0, 0]}, "method": {"name": "HSE06 supercell at one k-point, with the atoms held where r²SCAN left them after a search in PBEsol, and corrected for its size", "program": "VASP 6.6.1, with our DFT code for the band gap and the permittivities, and pydefect 0.10.1 for the correction", "known_error": "This sort of defect wasn't checked systematically, but donors' levels deeper than 0.1 eV were 0.3 eV from measured ones on average, and anion vacancies' 0.5 eV; it binds localised holes less deeply than our study in r²SCAN, by up to 2 eV in the widest gaps."}, "notes": ["Only the nearest neighbours are listed, so longer bonds may be left out.", "The remaining notes are on the crystal's structure and ground state.", "The gap in r²SCAN is typically 20 to 30% too narrow, by our tests."], "caution": "Some of these results are doubtful; see the notes after them.", "structure": {"cell": {"a": 7.833, "c": 9.096}, "sites": [["Zn", "2a", 0, 0, 0], ["Zn", "4h", 0, 0.5, 0.0154], ["P", "4f", 0.2423, 0.2577, 0.25], ["S", "8i", 0.0235, 0.7485, 0.8622], ["S", "8i", 0.0312, 0.237, 0.3749]], "relaxed_in": "r²SCAN", "starting_structure": "a measured one from the Crystallography Open Database"}, "values": {"host_band_gap_eV": 3.46, "stable_charges": [0, -2], "further_charges_may_be_stable": true, "transition_levels": [{"charges": "0/-2", "above_valence_band_eV": 0.89, "below_conduction_band_eV": 2.56}]}, "ground_state": {"method": "r²SCAN", "program": "our DFT code", "energy_above_hull_meV_per_atom": 0, "magnetic_order": "none"}, "notes_on_the_results": {"notes": ["Charges from +4 to −2 were calculated, in a supercell of 52 atoms whose images lie 11.1 Å apart. There, at one mean-value k-point, away from Γ, VASP relaxed 44 defect structures with PBEsol, and then, with r²SCAN, the best at each charge that the defect held. A relaxation stops, often at its first step in the second functional, once it is predicted to gain under 4 meV more in the first or 8 meV in the second, and that gain is counted. One that runs out of steps may have up to 50 meV left. The size correction (after Kumagai and Oba) uses a static permittivity of 8.0 to 9.2 by axis. Of two sites it is on the one that is lowest at a charge of −2, by 0.44 eV in PBEsol. Its other charges were started only there, and on another site its levels may differ.", "VASP then ran HSE06 on three of the defect's structures and on the perfect cell, with the atoms held. Those are the states that were stable in r²SCAN or might become so, and the hybrid hasn't tested any other charge. The valence-band top is the perfect cell's highest level, moved by r²SCAN's step from its k-point to the true top, and the gap of 3.5 eV is HSE06's by our DFT code.", "As the Fermi level rises through the gap, the defect's charge goes from 0 to −2. (0/−2) lies 0.89 eV above the valence-band top and 2.56 eV below the conduction-band bottom. It takes more than one electron at once (negative U), and there the charge −1 lies 0.14 eV higher. No positive state was found to be stable in the gap.", "Counting from the valence-band top, the study from r²SCAN's energies, in the same gap, has (0/−1) unsettled at 0.51 eV; (−1/−2) at 1.06 eV. That study's energy at a charge of −1 isn't plain r²SCAN's, whose self-interaction tends to spread a carrier. The trapped hole's energy is taken from its orbital, as calculated in the same structure without that carrier.", "At a charge of −2, its 4 nearest S (at first 2.34 Å away) move about 0.1 Å inwards. At a charge of 0, one S atom nearby moves 1.0 Å towards the site, and then has 1 S at 2.03 Å and 1 P at 2.20 Å, while 3 other S atoms move 0.5 to 1.0 Å.", "With self-interaction taken out, the study in r²SCAN traps a hole 1.06 eV from the valence-band top, at a charge of −1. Methods can differ by half an eV or more on such a carrier, even on one structure.", "At a charge of 0 or above, the vacancy's holes can bond the anions around it in many ways. So further starting structures brought those anions together, or moved one towards the empty site. The most promising new structures, if any, were also relaxed in r²SCAN, and count where it finds them clearly lower. A still lower one isn't ruled out. At a charge of +1, r²SCAN's own state would be stable. It is left out, since this method can't put a further hole's energy on the same footing as the trapped first one's, so the defect may well turn positive.", "The study in r²SCAN has these doubts, which the hybrid hasn't tested. With the Fermi level at the valence-band top, S on Zn's site and a distant vacancy of S together cost 0.5 eV less, so there this vacancy may turn into such a pair.", "HSE06 often makes so wide a gap too narrow, by a few tenths of an eV or, in the widest, by over 2 eV, so levels may lie further from one edge or both than is given, and one just inside the true gap may be missed."]}, "run_times": {"this_property": ["Our DFT code, r²SCAN single point (26 atoms, 3×3×3 k-mesh): 17 s on 4 vCPUs (AMD EPYC).", "Our DFT code, HSE06 single point with band energies (26 atoms, 3×3×3 k-mesh, bands at 1 k-point): 2.6 min on 16 vCPUs (AMD EPYC).", "Our DFT code, r²SCAN single point with band energies (26 atoms, 32 k-points, bands at 4 k-points): 17 s on 4 vCPUs (AMD EPYC).", "Our DFT code, r²SCAN DFPT Γ-point phonons, permittivity and Born charges with their ground state (26 atoms, 36 k-points, further k-points of its own for the field's response): 1.7 min on 16 vCPUs (AMD EPYC).", "pydefect, finite-size charge corrections, 54 runs: 2 to 5 s each on 4 vCPUs, summing to 2.0 min.", "Its runs, timed or not, include those on the perfect crystal, and the semilocal search for the defect's structures."]}}